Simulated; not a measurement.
{"formula": "Sc2Zr5O13", "space_group": "R3", "property": "second-order optical susceptibility", "method": {"name": "r²SCAN perturbation theory to third order, for the electrons at low frequency with the ions held", "program": "The DFT code, with our own scripts for the figures over directions", "known_error": "In our tests on 17 crystals with gaps over 1.5 eV in r²SCAN, a main entry was typically 15% from the one measured with infrared light and at worst 3 times it, in NaNO₂, and small entries were far rougher."}, "notes": ["The response has local fields but no excitons, and keeps r²SCAN's own gap, which is about 4.3 eV on its k-mesh, though a mesh can miss the band edges.", "d is half of χ⁽²⁾, in Voigt's notation with x along a and z along c. Symmetry, and Kleinman's at low frequency, gives the entries that aren't listed, and all change sign in the inverted crystal.", "A powder's d is Kurtz and Perry's root mean square over orientations, which ignores phase matching. The largest d is a size, without its sign.", "Miller's ratio is the powder's d over the cube of the mean linear susceptibility.", "The remaining notes are on the crystal's structure and ground state.", "The gap in r²SCAN is typically 20 to 30% too narrow, by our tests."], "values": {"powder_d_pm_per_V": 0.26, "largest_d_with_pump_and_harmonic_polarised_alike_pm_per_V": 0.39, "light_polarised_for_that_d": "at θ = 78° from z and φ = 45° from x", "d_pm_per_V": {"d22": 0.26, "d11": 0.25, "d33": 0.16, "d31": -0.09}, "refractive_indices_for_light_polarised": {"across c": 2.211, "along c": 2.202}, "miller_ratio_pm_per_V": 0.005}, "structure": {"cell": {"a": 9.57, "c": 17.37}, "sites": [["Sc", "3a", 0, 0, 0], ["Sc", "9b", 0.0394, 0.2648, 0.6652], ["Zr", "3a", 0, 0, 0.4978], ["Zr", "9b", 0.0356, 0.2266, 0.1703], ["Zr", "9b", 0.1041, 0.705, 0.9905], ["Zr", "9b", 0.1473, 0.7061, 0.4848], ["O", "3a", 0, 0, 0.1358], ["O", "3a", 0, 0, 0.8488], ["O", "9b", 0.0168, 0.8189, 0.4358], ["O", "9b", 0.0245, 0.1953, 0.2945], ["O", "9b", 0.0386, 0.2509, 0.791], ["O", "9b", 0.0728, 0.2387, 0.045], ["O", "9b", 0.1173, 0.7013, 0.8643], ["O", "9b", 0.1468, 0.4659, 0.2189], ["O", "9b", 0.1572, 0.6925, 0.3604], ["O", "9b", 0.1671, 0.7324, 0.6123]], "relaxed_in": "r²SCAN", "starting_structure": "a calculated one from the Materials Project"}, "ground_state": {"method": "r²SCAN", "program": "dft", "energy_above_hull_meV_per_atom": 38, "magnetic_order": "none"}, "run_times": {"this_property": ["r²SCAN DFPT Raman tensors and χ⁽²⁾ with their ground state (40 atoms, 2×2×2 k-mesh, 3×3×3 k-mesh for the density and further k-points of its own for the field's response): 2.4 min on 16 vCPUs (AMD EPYC)."]}}